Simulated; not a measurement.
{"series": "exchange with a surface group, as the face changes (reaction: AsH₃(g) + H* → AsH₂* + H₂(g); crystal: Si; cover of the other sites: H)", "what_changes": "the face", "about": "These values are gathered from the members' own records, and the series may have further members that aren't given here. A pair of members is compared in the methods that have both. The methods disagree on it if two put it in opposite orders, each by more than any stated margin, and it's otherwise too close to tell if one is within that margin. Signs are counted likewise. A percentage is null where the mean size is within the margin. Agreement between methods doesn't show that they're right.", "quantities": [{"quantity": "the barrier from the lowest earlier minimum on the surface to the saddle, in eV", "methods_and_checks": ["Plane-wave PAW DFT on slabs in the DFT code, with no zero-point terms. A learned potential proposed the structures, r²SCAN+rVV10 converged them, and any other method is a single point on those. This sort of step hasn't been checked against measurements. Where 17 of our saddles' energies from the gas were set against experiments, mostly for small molecules on silicon and metals, r²SCAN+rVV10 was off by 0.38 eV on average (70% of their mean size), and too low in 16. On the same structures the error was 0.30 eV (55%) in rev-vdW-DF2, 0.28 eV (51%) in RPBE. RPBE has no dispersion term, so can put a state that dispersion binds, as it does a large adsorbed molecule, far too high. The methods' agreement is therefore also counted without it. A value “on a cluster” is a hybrid's on the slab, corrected to the named method on a cluster that is cut from it, and so isn't independent of that hybrid's."], "members": [{"member": "(001)-2×1 with rebonded SB steps, at a surface Si atom that is rebonded to a step", "note": "Its own record lists a doubt.", "r²SCAN+rVV10": 2.1, "CCSD(T) on a cluster": 2.5, "HSE06-D3(BJ)": 2.17, "rev-vdW-DF2": 1.94, "RPBE": 1.96, "ωB97M-V": 2.55}, {"member": "(001)-2×1 with unrebonded SB steps, at a surface Si atom at a step's edge", "r²SCAN+rVV10": 2.03, "CCSD(T) on a cluster": 2.39, "HSE06-D3(BJ)": 2.07, "rev-vdW-DF2": 1.89, "RPBE": 2.08, "ωB97M-V": 2.44}, {"member": "(001)-2×1, at a surface Si atom", "r²SCAN+rVV10": 2.04, "CCSD(T) on a cluster": 2.43, "HSE06-D3(BJ)": 2.09, "rev-vdW-DF2": 1.9, "RPBE": 1.97, "ωB97M-V": 2.47}, {"member": "(110), at a surface Si atom", "r²SCAN+rVV10": 2.07, "CCSD(T) on a cluster": 2.43, "HSE06-D3(BJ)": 2.07, "rev-vdW-DF2": 1.92, "RPBE": 2.14, "ωB97M-V": 2.46}], "agreement": {"margin": 0.03, "all methods but CCSD(T) on a cluster and RPBE": {"on_each_member's_sign": {"agree": 4, "disagree": 0}, "on_each_pair's_order": {"agree": 2, "disagree": 0, "too_close_to_tell": 4}}, "all methods": {"on_each_member's_sign": {"agree": 4, "disagree": 0}, "on_each_pair's_order": {"agree": 0, "disagree": 3, "too_close_to_tell": 3}}, "HSE06-D3(BJ) against r²SCAN+rVV10": {"on_each_member's_sign": {"agree": 4, "disagree": 0}, "on_each_pair's_order": {"agree": 2, "disagree": 0, "too_close_to_tell": 4}, "mean_difference": 0.04, "mean_absolute_difference_as_percent_of_the_mean_size": 1.9, "mean_absolute_difference_in_changes_between_members_as_percent_of_their_mean_size": 91.7}, "rev-vdW-DF2 against r²SCAN+rVV10": {"on_each_member's_sign": {"agree": 4, "disagree": 0}, "on_each_pair's_order": {"agree": 2, "disagree": 0, "too_close_to_tell": 4}, "mean_difference": -0.148, "mean_absolute_difference_as_percent_of_the_mean_size": 7.2, "mean_absolute_difference_in_changes_between_members_as_percent_of_their_mean_size": 29.2}, "ωB97M-V against r²SCAN+rVV10": {"on_each_member's_sign": {"agree": 4, "disagree": 0}, "on_each_pair's_order": {"agree": 2, "disagree": 0, "too_close_to_tell": 4}, "mean_difference": 0.42, "mean_absolute_difference_as_percent_of_the_mean_size": 20.4, "mean_absolute_difference_in_changes_between_members_as_percent_of_their_mean_size": 83.3}, "CCSD(T) on a cluster against r²SCAN+rVV10": {"on_each_member's_sign": {"agree": 4, "disagree": 0}, "on_each_pair's_order": {"agree": 3, "disagree": 0, "too_close_to_tell": 3}, "mean_difference": 0.378, "mean_absolute_difference_as_percent_of_the_mean_size": 18.3, "mean_absolute_difference_in_changes_between_members_as_percent_of_their_mean_size": 62.5}, "RPBE against r²SCAN+rVV10": {"on_each_member's_sign": {"agree": 4, "disagree": 0}, "on_each_pair's_order": {"agree": 1, "disagree": 1, "too_close_to_tell": 4}, "mean_difference": -0.0225, "mean_absolute_difference_as_percent_of_the_mean_size": 4.0, "mean_absolute_difference_in_changes_between_members_as_percent_of_their_mean_size": 312.5}}}, {"quantity": "the largest rise on the whole way from the reactants to the products, any desorption included, in eV", "methods_and_checks": ["Plane-wave PAW DFT on slabs in the DFT code, with no zero-point terms. A learned potential proposed the structures, r²SCAN+rVV10 converged them, and any other method is a single point on those. This sort of step hasn't been checked against measurements. Where 17 of our saddles' energies from the gas were set against experiments, mostly for small molecules on silicon and metals, r²SCAN+rVV10 was off by 0.38 eV on average (70% of their mean size), and too low in 16. On the same structures the error was 0.30 eV (55%) in rev-vdW-DF2, 0.28 eV (51%) in RPBE. RPBE has no dispersion term, so can put a state that dispersion binds, as it does a large adsorbed molecule, far too high. The methods' agreement is therefore also counted without it. A value “on a cluster” is a hybrid's on the slab, corrected to the named method on a cluster that is cut from it, and so isn't independent of that hybrid's."], "members": [{"member": "(001)-2×1 with rebonded SB steps, at a surface Si atom that is rebonded to a step", "note": "Its own record lists a doubt.", "r²SCAN+rVV10": 2.1, "CCSD(T) on a cluster": 2.5, "HSE06-D3(BJ)": 2.17, "rev-vdW-DF2": 1.94, "RPBE": 2.1, "ωB97M-V": 2.55}, {"member": "(001)-2×1 with unrebonded SB steps, at a surface Si atom at a step's edge", "r²SCAN+rVV10": 2.03, "CCSD(T) on a cluster": 2.39, "HSE06-D3(BJ)": 2.07, "rev-vdW-DF2": 1.89, "RPBE": 2.24, "ωB97M-V": 2.44}, {"member": "(001)-2×1, at a surface Si atom", "r²SCAN+rVV10": 2.04, "CCSD(T) on a cluster": 2.43, "HSE06-D3(BJ)": 2.09, "rev-vdW-DF2": 1.9, "RPBE": 2.18, "ωB97M-V": 2.47}, {"member": "(110), at a surface Si atom", "r²SCAN+rVV10": 2.07, "CCSD(T) on a cluster": 2.43, "HSE06-D3(BJ)": 2.07, "rev-vdW-DF2": 1.92, "RPBE": 2.22, "ωB97M-V": 2.46}], "agreement": {"margin": 0.03, "all methods but CCSD(T) on a cluster and RPBE": {"on_each_member's_sign": {"agree": 4, "disagree": 0}, "on_each_pair's_order": {"agree": 2, "disagree": 0, "too_close_to_tell": 4}}, "all methods": {"on_each_member's_sign": {"agree": 4, "disagree": 0}, "on_each_pair's_order": {"agree": 0, "disagree": 4, "too_close_to_tell": 2}}, "HSE06-D3(BJ) against r²SCAN+rVV10": {"on_each_member's_sign": {"agree": 4, "disagree": 0}, "on_each_pair's_order": {"agree": 2, "disagree": 0, "too_close_to_tell": 4}, "mean_difference": 0.04, "mean_absolute_difference_as_percent_of_the_mean_size": 1.9, "mean_absolute_difference_in_changes_between_members_as_percent_of_their_mean_size": 91.7}, "rev-vdW-DF2 against r²SCAN+rVV10": {"on_each_member's_sign": {"agree": 4, "disagree": 0}, "on_each_pair's_order": {"agree": 2, "disagree": 0, "too_close_to_tell": 4}, "mean_difference": -0.148, "mean_absolute_difference_as_percent_of_the_mean_size": 7.2, "mean_absolute_difference_in_changes_between_members_as_percent_of_their_mean_size": 29.2}, "ωB97M-V against r²SCAN+rVV10": {"on_each_member's_sign": {"agree": 4, "disagree": 0}, "on_each_pair's_order": {"agree": 2, "disagree": 0, "too_close_to_tell": 4}, "mean_difference": 0.42, "mean_absolute_difference_as_percent_of_the_mean_size": 20.4, "mean_absolute_difference_in_changes_between_members_as_percent_of_their_mean_size": 83.3}, "CCSD(T) on a cluster against r²SCAN+rVV10": {"on_each_member's_sign": {"agree": 4, "disagree": 0}, "on_each_pair's_order": {"agree": 3, "disagree": 0, "too_close_to_tell": 3}, "mean_difference": 0.378, "mean_absolute_difference_as_percent_of_the_mean_size": 18.3, "mean_absolute_difference_in_changes_between_members_as_percent_of_their_mean_size": 62.5}, "RPBE against r²SCAN+rVV10": {"on_each_member's_sign": {"agree": 4, "disagree": 0}, "on_each_pair's_order": {"agree": 0, "disagree": 2, "too_close_to_tell": 4}, "mean_difference": 0.125, "mean_absolute_difference_as_percent_of_the_mean_size": 6.1, "mean_absolute_difference_in_changes_between_members_as_percent_of_their_mean_size": 266.7}}}, {"quantity": "the saddle's energy from the gas, in eV", "methods_and_checks": ["Plane-wave PAW DFT on slabs in the DFT code, with no zero-point terms. A learned potential proposed the structures, r²SCAN+rVV10 converged them, and any other method is a single point on those. This sort of step hasn't been checked against measurements. Where 17 of our saddles' energies from the gas were set against experiments, mostly for small molecules on silicon and metals, r²SCAN+rVV10 was off by 0.38 eV on average (70% of their mean size), and too low in 16. On the same structures the error was 0.30 eV (55%) in rev-vdW-DF2, 0.28 eV (51%) in RPBE. RPBE has no dispersion term, so can put a state that dispersion binds, as it does a large adsorbed molecule, far too high. The methods' agreement is therefore also counted without it. A value “on a cluster” is a hybrid's on the slab, corrected to the named method on a cluster that is cut from it, and so isn't independent of that hybrid's."], "members": [{"member": "(001)-2×1 with rebonded SB steps, at a surface Si atom that is rebonded to a step", "note": "Its own record lists a doubt.", "r²SCAN+rVV10": 1.85, "CCSD(T) on a cluster": 2.19, "HSE06-D3(BJ)": 1.8, "rev-vdW-DF2": 1.7, "RPBE": 2.1, "ωB97M-V": 2.22}, {"member": "(001)-2×1 with unrebonded SB steps, at a surface Si atom at a step's edge", "r²SCAN+rVV10": 1.81, "CCSD(T) on a cluster": 2.12, "HSE06-D3(BJ)": 1.74, "rev-vdW-DF2": 1.67, "RPBE": 2.24, "ωB97M-V": 2.16}, {"member": "(001)-2×1, at a surface Si atom", "r²SCAN+rVV10": 1.84, "CCSD(T) on a cluster": 2.16, "HSE06-D3(BJ)": 1.76, "rev-vdW-DF2": 1.7, "RPBE": 2.18, "ωB97M-V": 2.19}, {"member": "(110), at a surface Si atom", "r²SCAN+rVV10": 1.92, "CCSD(T) on a cluster": 2.24, "HSE06-D3(BJ)": 1.86, "rev-vdW-DF2": 1.77, "RPBE": 2.22, "ωB97M-V": 2.27}], "agreement": {"margin": 0.03, "all methods but CCSD(T) on a cluster and RPBE": {"on_each_member's_sign": {"agree": 4, "disagree": 0}, "on_each_pair's_order": {"agree": 3, "disagree": 0, "too_close_to_tell": 3}}, "all methods": {"on_each_member's_sign": {"agree": 4, "disagree": 0}, "on_each_pair's_order": {"agree": 2, "disagree": 3, "too_close_to_tell": 1}}, "HSE06-D3(BJ) against r²SCAN+rVV10": {"on_each_member's_sign": {"agree": 4, "disagree": 0}, "on_each_pair's_order": {"agree": 4, "disagree": 0, "too_close_to_tell": 2}, "mean_difference": -0.065, "mean_absolute_difference_as_percent_of_the_mean_size": 3.5, "mean_absolute_difference_in_changes_between_members_as_percent_of_their_mean_size": 29.4}, "rev-vdW-DF2 against r²SCAN+rVV10": {"on_each_member's_sign": {"agree": 4, "disagree": 0}, "on_each_pair's_order": {"agree": 3, "disagree": 0, "too_close_to_tell": 3}, "mean_difference": -0.145, "mean_absolute_difference_as_percent_of_the_mean_size": 7.8, "mean_absolute_difference_in_changes_between_members_as_percent_of_their_mean_size": 11.8}, "ωB97M-V against r²SCAN+rVV10": {"on_each_member's_sign": {"agree": 4, "disagree": 0}, "on_each_pair's_order": {"agree": 4, "disagree": 0, "too_close_to_tell": 2}, "mean_difference": 0.355, "mean_absolute_difference_as_percent_of_the_mean_size": 19.1, "mean_absolute_difference_in_changes_between_members_as_percent_of_their_mean_size": 17.6}, "CCSD(T) on a cluster against r²SCAN+rVV10": {"on_each_member's_sign": {"agree": 4, "disagree": 0}, "on_each_pair's_order": {"agree": 4, "disagree": 0, "too_close_to_tell": 2}, "mean_difference": 0.323, "mean_absolute_difference_as_percent_of_the_mean_size": 17.4, "mean_absolute_difference_in_changes_between_members_as_percent_of_their_mean_size": 26.5}, "RPBE against r²SCAN+rVV10": {"on_each_member's_sign": {"agree": 4, "disagree": 0}, "on_each_pair's_order": {"agree": 2, "disagree": 1, "too_close_to_tell": 3}, "mean_difference": 0.33, "mean_absolute_difference_as_percent_of_the_mean_size": 17.8, "mean_absolute_difference_in_changes_between_members_as_percent_of_their_mean_size": 170.6}}}, {"quantity": "the adsorption energy, in eV", "methods_and_checks": ["Plane-wave PAW DFT on slabs in the DFT code, with no zero-point terms. A learned potential proposed the structures, r²SCAN+rVV10 converged them, and any other method is a single point on those. This sort of step hasn't been checked against measurements. Where 17 of our saddles' energies from the gas were set against experiments, mostly for small molecules on silicon and metals, r²SCAN+rVV10 was off by 0.38 eV on average (70% of their mean size), and too low in 16. On the same structures the error was 0.30 eV (55%) in rev-vdW-DF2, 0.28 eV (51%) in RPBE. RPBE has no dispersion term, so can put a state that dispersion binds, as it does a large adsorbed molecule, far too high. The methods' agreement is therefore also counted without it. A value “on a cluster” is a hybrid's on the slab, corrected to the named method on a cluster that is cut from it, and so isn't independent of that hybrid's."], "members": [{"member": "(001)-2×1 with rebonded SB steps, at a surface Si atom that is rebonded to a step", "note": "Its own record lists a doubt.", "r²SCAN+rVV10": -0.25, "CCSD(T) on a cluster": -0.31, "HSE06-D3(BJ)": -0.37, "rev-vdW-DF2": -0.24, "RPBE": 0.14, "ωB97M-V": -0.33}, {"member": "(001)-2×1 with unrebonded SB steps, at a surface Si atom at a step's edge", "r²SCAN+rVV10": -0.21, "CCSD(T) on a cluster": -0.27, "HSE06-D3(BJ)": -0.33, "rev-vdW-DF2": -0.21, "RPBE": 0.16, "ωB97M-V": -0.28}, {"member": "(001)-2×1, at a surface Si atom", "r²SCAN+rVV10": -0.2, "CCSD(T) on a cluster": -0.27, "HSE06-D3(BJ)": -0.34, "rev-vdW-DF2": -0.2, "RPBE": 0.2, "ωB97M-V": -0.28}, {"member": "(110), at a surface Si atom", "r²SCAN+rVV10": -0.15, "CCSD(T) on a cluster": -0.18, "HSE06-D3(BJ)": -0.22, "rev-vdW-DF2": -0.15, "RPBE": 0.08, "ωB97M-V": -0.18}], "agreement": {"margin": 0.03, "all methods but CCSD(T) on a cluster and RPBE": {"on_each_member's_sign": {"agree": 4, "disagree": 0}, "on_each_pair's_order": {"agree": 3, "disagree": 0, "too_close_to_tell": 3}}, "all methods": {"on_each_member's_sign": {"agree": 0, "disagree": 4}, "on_each_pair's_order": {"agree": 0, "disagree": 3, "too_close_to_tell": 3}}, "HSE06-D3(BJ) against r²SCAN+rVV10": {"on_each_member's_sign": {"agree": 4, "disagree": 0}, "on_each_pair's_order": {"agree": 4, "disagree": 0, "too_close_to_tell": 2}, "mean_difference": -0.113, "mean_absolute_difference_as_percent_of_the_mean_size": 55.6, "mean_absolute_difference_in_changes_between_members_as_percent_of_their_mean_size": 67.7}, "rev-vdW-DF2 against r²SCAN+rVV10": {"on_each_member's_sign": {"agree": 4, "disagree": 0}, "on_each_pair's_order": {"agree": 4, "disagree": 0, "too_close_to_tell": 2}, "mean_difference": 0.0025, "mean_absolute_difference_as_percent_of_the_mean_size": 1.2, "mean_absolute_difference_in_changes_between_members_as_percent_of_their_mean_size": 9.7}, "ωB97M-V against r²SCAN+rVV10": {"on_each_member's_sign": {"agree": 4, "disagree": 0}, "on_each_pair's_order": {"agree": 5, "disagree": 0, "too_close_to_tell": 1}, "mean_difference": -0.065, "mean_absolute_difference_as_percent_of_the_mean_size": 32.1, "mean_absolute_difference_in_changes_between_members_as_percent_of_their_mean_size": 51.6}, "CCSD(T) on a cluster against r²SCAN+rVV10": {"on_each_member's_sign": {"agree": 4, "disagree": 0}, "on_each_pair's_order": {"agree": 5, "disagree": 0, "too_close_to_tell": 1}, "mean_difference": -0.055, "mean_absolute_difference_as_percent_of_the_mean_size": 27.2, "mean_absolute_difference_in_changes_between_members_as_percent_of_their_mean_size": 38.7}, "RPBE against r²SCAN+rVV10": {"on_each_member's_sign": {"agree": 0, "disagree": 4}, "on_each_pair's_order": {"agree": 1, "disagree": 3, "too_close_to_tell": 2}, "mean_difference": 0.348, "mean_absolute_difference_as_percent_of_the_mean_size": 171.6, "mean_absolute_difference_in_changes_between_members_as_percent_of_their_mean_size": 171.0}}}, {"quantity": "the reaction energy, in eV", "methods_and_checks": ["Plane-wave PAW DFT on slabs in the DFT code, with no zero-point terms. A learned potential proposed the structures, r²SCAN+rVV10 converged them, and any other method is a single point on those. This sort of step hasn't been checked against measurements. Where 17 of our saddles' energies from the gas were set against experiments, mostly for small molecules on silicon and metals, r²SCAN+rVV10 was off by 0.38 eV on average (70% of their mean size), and too low in 16. On the same structures the error was 0.30 eV (55%) in rev-vdW-DF2, 0.28 eV (51%) in RPBE. RPBE has no dispersion term, so can put a state that dispersion binds, as it does a large adsorbed molecule, far too high. The methods' agreement is therefore also counted without it. A value “on a cluster” is a hybrid's on the slab, corrected to the named method on a cluster that is cut from it, and so isn't independent of that hybrid's."], "members": [{"member": "(001)-2×1 with rebonded SB steps, at a surface Si atom that is rebonded to a step", "note": "Its own record lists a doubt.", "r²SCAN+rVV10": -0.4, "CCSD(T) on a cluster": -0.38, "HSE06-D3(BJ)": -0.5, "rev-vdW-DF2": -0.43, "RPBE": -0.18, "ωB97M-V": -0.34}, {"member": "(001)-2×1 with unrebonded SB steps, at a surface Si atom at a step's edge", "r²SCAN+rVV10": -0.3, "CCSD(T) on a cluster": -0.3, "HSE06-D3(BJ)": -0.44, "rev-vdW-DF2": -0.31, "RPBE": 0.1, "ωB97M-V": -0.27}, {"member": "(001)-2×1, at a surface Si atom", "r²SCAN+rVV10": -0.41, "CCSD(T) on a cluster": -0.39, "HSE06-D3(BJ)": -0.52, "rev-vdW-DF2": -0.44, "RPBE": -0.17, "ωB97M-V": -0.36}, {"member": "(110), at a surface Si atom", "r²SCAN+rVV10": -0.36, "CCSD(T) on a cluster": -0.35, "HSE06-D3(BJ)": -0.49, "rev-vdW-DF2": -0.38, "RPBE": -0.03, "ωB97M-V": -0.32}], "agreement": {"margin": 0.03, "all methods but CCSD(T) on a cluster and RPBE": {"on_each_member's_sign": {"agree": 4, "disagree": 0}, "on_each_pair's_order": {"agree": 3, "disagree": 0, "too_close_to_tell": 3}}, "all methods": {"on_each_member's_sign": {"agree": 2, "disagree": 1, "too_close_to_tell": 1}, "on_each_pair's_order": {"agree": 3, "disagree": 0, "too_close_to_tell": 3}}, "HSE06-D3(BJ) against r²SCAN+rVV10": {"on_each_member's_sign": {"agree": 4, "disagree": 0}, "on_each_pair's_order": {"agree": 3, "disagree": 0, "too_close_to_tell": 3}, "mean_difference": -0.12, "mean_absolute_difference_as_percent_of_the_mean_size": 32.7, "mean_absolute_difference_in_changes_between_members_as_percent_of_their_mean_size": 37.8}, "rev-vdW-DF2 against r²SCAN+rVV10": {"on_each_member's_sign": {"agree": 4, "disagree": 0}, "on_each_pair's_order": {"agree": 5, "disagree": 0, "too_close_to_tell": 1}, "mean_difference": -0.0225, "mean_absolute_difference_as_percent_of_the_mean_size": 6.1, "mean_absolute_difference_in_changes_between_members_as_percent_of_their_mean_size": 18.9}, "ωB97M-V against r²SCAN+rVV10": {"on_each_member's_sign": {"agree": 4, "disagree": 0}, "on_each_pair's_order": {"agree": 4, "disagree": 0, "too_close_to_tell": 2}, "mean_difference": 0.045, "mean_absolute_difference_as_percent_of_the_mean_size": 12.2, "mean_absolute_difference_in_changes_between_members_as_percent_of_their_mean_size": 27.0}, "CCSD(T) on a cluster against r²SCAN+rVV10": {"on_each_member's_sign": {"agree": 4, "disagree": 0}, "on_each_pair's_order": {"agree": 4, "disagree": 0, "too_close_to_tell": 2}, "mean_difference": 0.0125, "mean_absolute_difference_as_percent_of_the_mean_size": 3.4, "mean_absolute_difference_in_changes_between_members_as_percent_of_their_mean_size": 18.9}, "RPBE against r²SCAN+rVV10": {"on_each_member's_sign": {"agree": 2, "disagree": 1, "too_close_to_tell": 1}, "on_each_pair's_order": {"agree": 5, "disagree": 0, "too_close_to_tell": 1}, "mean_difference": 0.297, "mean_absolute_difference_as_percent_of_the_mean_size": 81.0, "mean_absolute_difference_in_changes_between_members_as_percent_of_their_mean_size": 170.3}}}]}